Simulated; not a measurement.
{"formula": "FeCo14Ge", "space_group": "P4/mmm", "property": "magnetocrystalline anisotropy and orbital moments", "method": {"name": "r²SCAN with spin–orbit coupling, in the projected form, by second variation, summed by tetrahedra, without the spins' canting", "program": "dft", "known_error": "On 20 ferromagnetic metals in our tests, given their measured structures and orders, it had the measured easy direction for 16 and the anisotropy constant within a factor of two for 10, but another order can reverse its sign. r²SCAN has no unique form for spins that can tilt. On 60 random magnets with small cells, in the DFT code but with smearing, older PAW data and coarser k-meshes, the spin–orbit part in its multicollinear form, which we trust less, differed from the projected form's by a median of 21%, and had the other sign for 6."}, "notes": ["The anisotropy field is 2K/M, the magnetic hardness is √(K/μ₀M²), and the bound on the energy product is for a coercivity as large as that field.", "The anisotropy is for 0 K, and includes the dipolar energy. We haven't tested the orbital moments against measurements.", "An element's sites are numbered as they come in the structure.", "The remaining notes are on the crystal's structure and ground state.", "r²SCAN puts the magnetic metals Cr, Fe and Co too low in energy beside many of their compounds, so one that has been made can seem unstable, most of all where that element is among its competing phases.", "r²SCAN can give a metal moments that are too large, or that the real one lacks, and can choose the wrong order."], "structure": {"cell": {"a": 4.979, "c": 7.136}, "sites": [["Fe", "1a", 0, 0, 0], ["Co", "1b", 0, 0, 0.5], ["Co", "1d", 0.5, 0.5, 0.5], ["Co", "2e", 0, 0.5, 0.5], ["Co", "2f", 0, 0.5, 0], ["Co", "8r", 0.2486, 0.2486, 0.257], ["Ge", "1c", 0.5, 0.5, 0]], "relaxed_in": "r²SCAN", "starting_structure": "a calculated one from the Alexandria database"}, "values": {"anisotropy_constant_MJ_per_m3": 0.16, "anisotropy_energy_meV_per_magnetic_atom": 0.012, "easy_axis": "c", "direction_is_clear_of_the_k_point_error": true, "anisotropy_field_T": 0.22, "magnetic_hardness_parameter": 0.25, "bound_on_the_energy_product_kJ_per_m3": 284, "spin_magnetisation_T": 1.83, "orbital_moments_μB": {"spins along c": {"Fe": 0.055, "Co1": 0.074, "Co2": 0.08, "Co3": 0.076, "Co4": 0.064, "Co5": 0.073}, "spins along a": {"Fe": 0.058, "Co1": 0.067, "Co2": 0.079, "Co3": 0.069, "Co4": 0.078, "Co5": 0.073}}}, "ground_state": {"method": "r²SCAN", "program": "dft", "energy_above_hull_meV_per_atom": 67, "magnetic_order": "ferromagnetic"}, "notes_on_the_results": {"notes": ["Spin–orbit coupling is added to the collinear state by second variation. In r²SCAN the spin moments within atomic spheres are Fe 2.97, Co1 1.95, Co2 2.00, Co3 1.92, Co4 1.77, Co5 1.89 μB. The magnetic atoms are taken to be those of Fe, Co1, Co2, Co3, Co4 and Co5.", "The easy axis is c. Spins at right angles to it, along a, cost 0.0119 meV per magnetic atom more, so K = 0.161 MJ/m³, to within about 0.018 from the k-points and how they are summed.", "In meV per magnetic atom, the energy along a less that along c is made of +0.0099 from spin–orbit coupling in second variation with smearing, +0.0020 from removing the smearing and +0.0000 from the dipolar fields between the atoms (without a sample's shape). Half the change in each element's spin–orbit energy is Fe −0.0021, Co +0.0112, Ge +0.0003. That splits what two elements cause together equally between them, and would add up to the first part if second order were exact.", "Orbital moments are means over a site's atoms, projected on orthogonalised (Löwdin) atomic orbitals, in second variation, and positive where parallel to the atom's spin.", "The dipolar part is summed over the spin density of the run without spin–orbit coupling. It leaves out each atom's field on itself, taking an atom to be all the points that lie nearest to it.", "In its projected form, r²SCAN sees the spin density only along the direction that is being tested, so a tilt of the spins away from that direction has no exchange field. Symmetry lets the spins cant when they lie along some of these directions. The projected form leaves out the energy of that canting, which can exceed the whole anisotropy, and reverse its sign.", "The finest k-mesh has 1,728 points. The directions' energies are summed on it by tetrahedra, which have no smearing but converge more slowly with the k-mesh. The density, the spin and orbital moments and the elements' shares have a Gaussian smearing of 0.1 eV. The PAW data and the cutoff, of 561 eV, are the defaults of the DFT code."]}, "run_times": {"this_property": ["r²SCAN single point (16 atoms, 216 k-points, spin-polarised): 43 s on 4 vCPUs (Intel Xeon).", "NumPy and SciPy, dipolar sum over the spin density: 10 s on 4 vCPUs (Intel Xeon).", "r²SCAN single point with force-theorem magnetic anisotropy, continued from the converged state (16 atoms, 216 k-points, 1,728-point k-mesh for the non-self-consistent bands, spin-polarised): 7.9 min on 4 vCPUs (Intel Xeon).", "Together these used 35 vCPU-minutes."]}}